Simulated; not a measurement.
{"formula": "Gd2OSe2", "space_group": "Pnma", "property": "surface energy and band edges", "of": {"face": "(1 0 0)", "termination": "Se, with Gd at 0.32 Å beneath it as cut"}, "method": {"name": "r²SCAN on a slab, with HSE06 for the band edges that are marked so", "program": "dft", "known_error": "Magnets with a gap are untested, and on ten faces of other crystals ionisation energies were on average 0.8 eV too low in r²SCAN and 0.4 eV off in HSE06, and up to 1.7 and 1.1 too low."}, "notes": ["The slab was started in the crystal's magnetic order, and no other was tried at the face.", "The moments are sizes, for each element's outermost atoms, however deep those lie. Each is within a sphere whose radius is about 0.4 of its atom's shortest bond, so a change in that bond at the face changes the value by that alone.", "The cut breaks 7.1 Gd–Se (2.96 Å) bonds per nm², for the two new faces together.", "The slab's atoms weren't shaken in DFT, so any distortion that orders the orbitals at the face may have been missed. In our tests with a U on six faces whose ions have a choice of orbitals, shaking lowered two surface energies, by 12 and 23%.", "The slab is bare and stoichiometric. A learned potential (PET-OMat, with Tb for Gd) chose its cut and starting positions, from which r²SCAN relaxed it, with its middle held. A reconstruction may have been missed.", "The remaining notes are on the crystal's structure and ground state.", "The gap in r²SCAN is typically 20 to 30% too narrow, by our tests.", "r²SCAN can choose the wrong magnetic order, or give one to a crystal that really has none."], "structure": {"cell": {"a": 16.209, "b": 3.962, "c": 7.074}, "sites": [["Gd", "4c", 0.0387, 0.25, 0.198], ["Gd", "4c", 0.1609, 0.25, 0.7593], ["O", "4c", 0.0304, 0.25, 0.8726], ["Se", "4c", 0.3196, 0.25, 0.5513], ["Se", "4c", 0.4012, 0.25, 0.0116]], "relaxed_in": "r²SCAN", "starting_structure": "a measured one from the Crystallography Open Database", "slab": {"atoms": 40, "thickness_A": 32.4, "surface_cell": {"a": 3.96, "b": 7.07, "gamma": 90.0}}}, "values": {"surface_energy_J_per_m2": 0.47, "ionisation_energy_eV": 5.2, "electron_affinity_eV": 3.23, "ionisation_energy_hse06_eV": 5.51, "electron_affinity_hse06_eV": 3.01, "gap_at_face_eV": 1.98, "tensile_surface_stress_averaged_over_directions_N_per_m": -0.1, "outer_atoms_move_out_from_slab_middle_A": {"Se": 0.01}, "moment_within_spheres_of_topmost_atoms_μB": {"Gd": 6.8}, "their_moment_within_spheres_in_the_crystal_μB": {"Gd": 6.85}}, "ground_state": {"method": "r²SCAN", "program": "dft", "energy_above_hull_meV_per_atom": 0, "magnetic_order": "antiferromagnetic"}, "notes_on_the_results": {"notes": ["The remaining notes are on the crystal's structure and ground state.", "An estimate puts this formula's other structure higher. It rests on a stored DFT result in the DFT code's r²SCAN+rVV10, shifted by a fit to the scale of the DFT code's r²SCAN. Only the shift depends on a structure that a learned potential relaxed."]}, "run_times": {"this_property": ["The learned potential PET-OMat, first guess at the structure, which DFT may not use (20 atoms): 11 s on 4 vCPUs (Intel Xeon).", "The learned potential PET-OMat, screening and relaxations of candidate slabs, 4 runs: from 71 s (at most 96 atoms, 1 face) to 3.8 min (at most 96 atoms, 13 faces) on 16 vCPUs, summing to 8.1 min.", "r²SCAN relaxation in a fixed cell, 6 runs (spin-polarised, cell with vacuum): from 40 s (20 atoms, 15 k-points, 5 steps) to 3.2 min (60 atoms, 5 k-points, 7 steps) on 16 vCPUs, summing to 9.6 min.", "r²SCAN single point, 11 runs (spin-polarised): from 16 s (20 atoms, 36 k-points) to 2.6 min (60 atoms, 12 k-points, cell with vacuum) on 16 vCPUs (AMD EPYC), summing to 11 min.", "r²SCAN single point (20 atoms, 8 k-points, spin-polarised, cell with vacuum): 32 s on 4 vCPUs (Intel Xeon).", "r²SCAN single point with band energies, 3 runs (spin-polarised, cell with vacuum): from 2.8 min (40 atoms, 18 k-points, bands at 26 k-points) to 7.2 min (60 atoms, 12 k-points, bands at 21 k-points) on 16 vCPUs (AMD EPYC), summing to 14 min.", "r²SCAN single point with band energies (20 atoms, 18 k-points, bands at 1 k-point, spin-polarised): 25 s on 4 vCPUs (AMD EPYC).", "HSE06 single point, 4 runs (spin-polarised): from 62 s (20 atoms, 18 k-points) to 4.8 min (40 atoms, 4 k-points, cell with vacuum) on 16 vCPUs (AMD EPYC), summing to 11 min.", "Together these used 14 vCPU-hours.", "These runs were for 3 cuts of its faces together."]}}